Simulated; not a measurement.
{"formula": "SrBiCuSe3", "space_group": "P2_1/m", "property": "vacancy", "of": {"defect": "Se vacancy", "site": ["Se", "2e", 0.7842, 0.25, 0.4894], "charge": 0}, "method": {"name": "r²SCAN+rVV10 supercell, relaxed in a fixed cell", "program": "dft", "known_error": "In 25 pure metals the vacancy's energy was 0.3 eV from the measured one on average and up to 1.1 eV off, and five vacancies other than O's in compounds with a gap were 0.2 to 1.1 eV too low; no alloy or metallic compound was checked, and of magnetic compounds only two oxides, whose O vacancies were 0.3 and 0.9 eV too high."}, "notes": ["It is in a supercell of 72 atoms that repeats every 11.0 Å.", "In the compound the chemical potential of Se is at most its element's, and wherever it is lower, the vacancy costs less by as much.", "Only the neutral defect was calculated, though in a crystal with a gap a charged one may cost less.", "An element's sites are numbered in the order in which the structure lists them.", "The values leave out spin–orbit coupling.", "The remaining notes are on the crystal's structure and ground state.", "The ground state's two gaps alone don't show whether spin–orbit coupling has inverted the bands.", "r²SCAN+rVV10 puts Cu's and Ag's filled d levels too high, so such a compound's gap is typically 0.6 to 1.1 eV too narrow, and can close.", "With spin–orbit coupling a gap in r²SCAN+rVV10 is usually too narrow, unless the bands are inverted, so it needn't be nearer the real one than the gap without."], "structure": {"cell": {"a": 8.704, "b": 4.108, "c": 8.971, "beta": 102.7}, "sites": [["Sr", "2e", 0.1774, 0.25, 0.2408], ["Bi", "2e", 0.6671, 0.25, 0.1624], ["Cu", "2e", 0.0724, 0.25, 0.5751], ["Se", "2e", 0.1025, 0.25, 0.8668], ["Se", "2e", 0.5707, 0.25, 0.8261], ["Se", "2e", 0.7842, 0.25, 0.4894]], "relaxed_in": "r²SCAN+rVV10", "starting_structure": "a calculated one from the Alexandria database"}, "values": {"formation_energy_with_its_atom_put_in_its_element_eV": 2.38, "the_same_with_no_atom_moved_eV": 3.25, "element_as": "trigonal Se (space group P3_121)", "change_of_net_moment_muB": 0.0}, "ground_state": {"method": "r²SCAN+rVV10", "program": "dft", "energy_above_hull_meV_per_atom": 25, "magnetic_order": "none"}, "notes_on_the_results": {"notes": ["Of the sites that DFT relaxed, the cheapest is Se3.", "Relaxing moves the nearest atoms: 3 Cu by between 0.39 Å inwards and 0.10 Å outwards; 1 Bi by 1.01 Å inwards. The distances that shorten by 0.4 Å or more, to under 3.6 Å, are 2 Bi–Cu from 3.54 to 2.84 Å and 1 Bi–Cu from 4.52 to 3.05 Å.", "The crystal's gap in r²SCAN+rVV10 is 0.94 eV, and the vacancy leaves no level deep in it, and no free electrons or holes. Its filled levels lie in the valence band or near it, so any electrons that it frees lie that low, which doesn't rule out a deep donor.", "A learned potential (PET-OMat) gave DFT its first guesses, and found no other low minimum by pushing the atoms around this vacancy. From the undistorted crystal, DFT reached the same energy. Also relaxed: Se1, 0.07 eV higher (its largest move is Cu's 0.37 Å and its shortest new contact is Bi–Cu at 2.96 Å); Se2, 0.10 eV higher (its largest move is Bi's 0.33 Å and its shortest new contact is Bi–Bi at 3.55 Å)."]}, "run_times": {"this_property": ["The learned potential PET-OMat, relaxations of a supercell with a vacancy (71 atoms, 3 defect positions): 38 s on 16 vCPUs (Intel Xeon).", "r²SCAN+rVV10 relaxation in a fixed cell, 7 runs (8 k-points): from 53 s (71 atoms, 6 steps) to 2.7 min (71 atoms, 9 steps) on 16 vCPUs, summing to 11 min.", "r²SCAN+rVV10 single point, 19 runs: from 10 s (12 atoms, 144 k-points) to 3.5 min (71 atoms, 24 k-points) on 16 vCPUs, summing to 25 min.", "r²SCAN+rVV10 single point (12 atoms, 48 k-points): 20 s on 4 vCPUs (Intel Xeon).", "Together these used 9.8 vCPU-hours.", "Its runs, timed or not, include those on the perfect crystal, but not any shared ones behind its element's energy."]}}